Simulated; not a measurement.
{"formula": "Ge4SeS3", "space_group": "P-1", "property": "point defect", "of": {"defect": "N on Se's site"}, "method": {"name": "r²SCAN+rVV10 supercell at one k-point, searched from several starting structures in PBEsol, corrected for its size, and set against HSE06's band edges, with the energies of the states that are stable or nearly so from a larger supercell of 144 atoms", "program": "VASP 6.6.1, with our DFT code for the band edges and the permittivity, and pydefect 0.10.1 for the correction", "known_error": "Twenty-four acceptors' levels were 0.26 eV from measured ones on average, and mostly too deep, and localised holes were up to 0.8 eV too deep; formation energies were 0.5 eV off for Schottky and Frenkel pairs, nearly all in halides, and a like calculation of neutral oxygen vacancies was 0.8 eV off; those tests had no larger supercell, with which 21 acceptors' error fell from 0.22 to 0.16 eV."}, "notes": ["Charges from +1 to −1 were calculated, in a supercell of 64 atoms whose images lie 11.5 Å apart. There, at one mean-value k-point, away from Γ, VASP relaxed 16 defect structures with PBEsol, and then, with r²SCAN+rVV10, the best at each charge that the defect held. A relaxation stops, often at its first step in the second functional, once it is predicted to gain under 4 meV more in the first or 8 meV in the second, and that gain is counted. One that runs out of steps may have up to 50 meV left. The size correction (after Kumagai and Oba) uses a static permittivity of 17 to 21 by axis.", "N₂ is taken as no richer than at 1000 K and 1 bar, and all else is at 0 K.", "The remaining notes are on the crystal's structure and ground state.", "The gap in r²SCAN+rVV10 is typically 20 to 30% too narrow, by our tests."], "caution": "Some of these results are doubtful; see the notes after them.", "values": {"host_band_gap_eV": 1.63, "stable_charges": [0, -1], "further_charges_may_be_stable": true, "transition_levels": [{"charges": "0/-1", "above_valence_band_eV": 0.19, "below_conduction_band_eV": 1.44}], "formation_energy_with_fermi_level_at_valence_band_top_eV": {"+1": 2.39, "0": 2.23, "-1": 2.42}, "formation_energy_with_fermi_level_in_mid_gap_eV": 1.61, "growth_for_these_energies": {"favours_the_defect": "most", "chemical_potentials_from_elements_at_0_K_eV": {"N": -1.03, "Se": -0.48}, "in_equilibrium_with": ["the phases into which the crystal would decompose, in its place", "elemental Ge", "N₂ gas at 1000 K and 1 bar", "solid GeS₂ from the Materials Project"]}, "unpaired_electrons": {"0": 1, "-1": 0}}, "structure": {"cell": {"a": 5.772, "b": 5.772, "c": 11.264, "alpha": 101.97, "beta": 101.65, "gamma": 101.43}, "sites": [["Ge", "2i", 0.114, 0.2517, 0.117], ["Ge", "2i", 0.2436, 0.624, 0.6295], ["Ge", "2i", 0.2426, 0.8628, 0.3712], ["Ge", "2i", 0.3783, 0.2492, 0.8776], ["Se", "2i", 0.2989, 0.2984, 0.3498], ["S", "2i", 0.194, 0.2135, 0.6569], ["S", "2i", 0.2077, 0.6945, 0.1495], ["S", "2i", 0.2967, 0.8087, 0.8512]], "relaxed_in": "r²SCAN+rVV10", "starting_structure": "an ordered model of a disordered alloy, made by putting other elements into a structure from the Materials Project or the Crystallography Open Database and relaxing it with the learned potential PET-OMat"}, "ground_state": {"method": "r²SCAN+rVV10", "program": "our DFT code", "energy_above_hull_meV_per_atom": 27, "magnetic_order": "none"}, "notes_on_the_results": {"notes": ["Aligned by the mean electrostatic potential, HSE06's valence-band top lies 0.18 eV below r²SCAN+rVV10's, and its conduction-band bottom 0.22 eV above r²SCAN+rVV10's, whose gap is 1.24 eV with the supercell's settings. Unless it is said below, a deep level stays put while those edges move, so its depth changes by that edge's shift.", "With r²SCAN+rVV10, VASP also relaxed the states that are stable or nearly so in a larger supercell, of 144 atoms whose images lie 15.3 Å apart, and corrected them likewise. That changed their energies by −0.07 eV at +1, −0.04 eV at 0, −0.09 eV at 0 with the hole trapped and −0.03 eV at −1. The results include those changes, while the structures, the relaxation that follows a capture and any other state's energy are the first cell's. Counting from the valence-band top, the first cell alone gave (0/−1) at 0.13 eV.", "At the level (0/−1) the hole is localised on and around one Ge (one with 1 N and 2 S neighbours), though it is at the point of spreading. Its energy is taken from the orbital that it empties, in the distorted cell with that orbital filled, since r²SCAN would spread it out, and moves with the valence-band top from r²SCAN to HSE06. It isn't known whether the defect can turn positive, since no starting structure put a second hole into the first one's distortion.", "At a charge of −1, it has 3 Ge at 1.93 Å, where Se had 3 Ge at 2.55 Å, and lies 0.5 Å off the site. At a charge of 0 the defect has the localised hole. 28% of its orbital is on one Ge, with 14% on one N and 15% in all on two S nearby. The Ge's bond to N, of 1.93 Å, shortens by 0.08 Å, and its 2 bonds to S, of 2.51 Å, shorten by 0.14 Å. The Ge moves 0.27 Å relative to those neighbours.", "These energies put the crystal 27 meV per atom above its competing phases of other formulas, which is within the functional's error, so it is taken as level with them, which narrows the chemical potentials' range or fixes them.", "The following capture's numbers are only for information, and aren't settled, since the carrier is loosely trapped, and in GaN such a one's emission came out 0.8 eV too low. At a charge of 0 the defect can capture an electron from the conduction-band bottom, which frees 1.44 eV. The atoms then move, by 3.0 amu^½ Å in mass-weighted distance, and give 0.55 eV to phonons, so the emission peaks at 0.89 eV. Of that relaxation, 0.07 eV is the correction for the cell's size, mostly for the ions' polarisation beyond it. The motion and its forces are only those within the cell. By the forces that set off that motion, the phonons' mean energy is 43 meV, and so the Huang–Rhys factor is 13. That makes the band 0.36 eV wide at half its height in the cold, and 0.44 eV at 300 K. The two states' parabolas cross 0.36 eV up, which is the classical barrier to capture without light. Any error in HSE06's gap passes into these energies.", "At a charge of +1, where it isn't stable, the last carriers may be the band's own, which only so small a cell holds near the defect. At a charge of 0 the hole is no deeper than so loose a carrier can come out too deep, so it may not be localised at all. In GaN, two holes that spread as far over their neighbours as this one still came out about 0.2 eV too deep in the larger supercell. Only the nearest neighbours are listed, so longer bonds may be left out."]}, "run_times": {"this_property": ["Our DFT code, r²SCAN single point, 2 runs (16 atoms): 17 s (32 k-points) and 72 s (120 k-points) on 4 vCPUs (Intel Xeon).", "Our DFT code, r²SCAN single point with band energies (16 atoms, 32 k-points, bands at 139 k-points): 3 s on one H100 GPU.", "Our DFT code, r²SCAN single point with band energies, 3 runs (16 atoms): from 23 s (32 k-points, bands at 15 k-points) to 30 s (64 k-points, bands at 4 k-points) on 4 vCPUs (Intel Xeon), summing to 81 s.", "Our DFT code, HSE06 single point with band energies (16 atoms, 60 k-points, bands at 6 k-points): 4.5 min on 32 vCPUs (AMD EPYC).", "Our DFT code, r²SCAN DFPT Γ-point phonons, permittivity and Born charges with their ground state (16 atoms, 84 k-points, further k-points of its own for the field's response): 2.9 min on 16 vCPUs (AMD EPYC).", "pydefect, finite-size charge corrections, 22 runs: 2 to 5 s each on 4 vCPUs, summing to 51 s.", "Its runs, timed or not, include those on the perfect crystal, and any on an element, but not those behind its hull of competing phases."]}}